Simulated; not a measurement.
{"series": "elimination from an adsorbed fragment, as the crystal changes (reaction: NH₂* + H* → NH* + H₂(g); face: (0001); cover of the other sites: H; site: two neighbouring top atoms)", "what_changes": "the crystal", "about": "These values are gathered from the members' own records, and the series may have further members that aren't given here. A pair of members is compared in the methods that have both. The methods disagree on it if two put it in opposite orders, each by more than any stated margin, and it's otherwise too close to tell if one is within that margin. Signs are counted likewise. A percentage is null where the mean size is within the margin. Agreement between methods doesn't show that they're right.", "quantities": [{"quantity": "the barrier from the lowest earlier minimum on the surface to the saddle, in eV", "methods_and_checks": ["Plane-wave PAW DFT on slabs in the DFT code, with no zero-point terms. A learned potential proposed the structures, r²SCAN+rVV10 converged them, and any other method is a single point on those. This sort of step hasn't been checked against measurements. Where 17 of our saddles' energies from the gas were set against experiments, mostly for small molecules on silicon and metals, r²SCAN+rVV10 was off by 0.38 eV on average (70% of their mean size), and too low in 16. On the same structures the error was 0.30 eV (55%) in rev-vdW-DF2, 0.28 eV (51%) in RPBE. RPBE has no dispersion term, so can put a state that dispersion binds, as it does a large adsorbed molecule, far too high. The methods' agreement is therefore also counted without it."], "members": [{"member": "AlN, at two neighbouring top atoms (Al–NH₂ and Al–H), with one top atom in four uncovered", "note": "Its own record lists a doubt.", "r²SCAN+rVV10": 1.38, "HSE06-D3(BJ)": 1.48, "rev-vdW-DF2": 1.35, "RPBE": 1.35, "ωB97M-V": 1.59}, {"member": "GaN, at two neighbouring top atoms (Ga–NH₂ and Ga–H), with one top atom in four uncovered", "note": "Its own record lists a doubt.", "r²SCAN+rVV10": 1.93, "HSE06-D3(BJ)": 2.01, "rev-vdW-DF2": 1.84, "RPBE": 1.83, "ωB97M-V": 2.08}, {"member": "InN, at two neighbouring top atoms (In–NH₂ and In–H), with one top atom in four uncovered", "note": "Its own record lists a doubt.", "r²SCAN+rVV10": 1.78, "HSE06-D3(BJ)": 1.91, "rev-vdW-DF2": 1.68, "RPBE": 1.69}], "agreement": {"margin": 0.03, "all methods but RPBE": {"on_each_member's_sign": {"agree": 3, "disagree": 0}, "on_each_pair's_order": {"agree": 3, "disagree": 0}}, "all methods": {"on_each_member's_sign": {"agree": 3, "disagree": 0}, "on_each_pair's_order": {"agree": 3, "disagree": 0}}, "HSE06-D3(BJ) against r²SCAN+rVV10": {"on_each_member's_sign": {"agree": 3, "disagree": 0}, "on_each_pair's_order": {"agree": 3, "disagree": 0}, "mean_difference": 0.103, "mean_absolute_difference_as_percent_of_the_mean_size": 6.1, "mean_absolute_difference_in_changes_between_members_as_percent_of_their_mean_size": 9.1}, "rev-vdW-DF2 against r²SCAN+rVV10": {"on_each_member's_sign": {"agree": 3, "disagree": 0}, "on_each_pair's_order": {"agree": 3, "disagree": 0}, "mean_difference": -0.0733, "mean_absolute_difference_as_percent_of_the_mean_size": 4.3, "mean_absolute_difference_in_changes_between_members_as_percent_of_their_mean_size": 12.7}, "ωB97M-V against r²SCAN+rVV10": {"on_each_member's_sign": {"agree": 2, "disagree": 0}, "on_each_pair's_order": {"agree": 1, "disagree": 0}, "mean_difference": 0.18, "mean_absolute_difference_as_percent_of_the_mean_size": 10.9, "mean_absolute_difference_in_changes_between_members_as_percent_of_their_mean_size": 10.9}, "RPBE against r²SCAN+rVV10": {"on_each_member's_sign": {"agree": 3, "disagree": 0}, "on_each_pair's_order": {"agree": 3, "disagree": 0}, "mean_difference": -0.0733, "mean_absolute_difference_as_percent_of_the_mean_size": 4.3, "mean_absolute_difference_in_changes_between_members_as_percent_of_their_mean_size": 12.7}}}, {"quantity": "the largest rise on the whole way from the reactants to the products, any desorption included, in eV", "methods_and_checks": ["Plane-wave PAW DFT on slabs in the DFT code, with no zero-point terms. A learned potential proposed the structures, r²SCAN+rVV10 converged them, and any other method is a single point on those. This sort of step hasn't been checked against measurements. Where 17 of our saddles' energies from the gas were set against experiments, mostly for small molecules on silicon and metals, r²SCAN+rVV10 was off by 0.38 eV on average (70% of their mean size), and too low in 16. On the same structures the error was 0.30 eV (55%) in rev-vdW-DF2, 0.28 eV (51%) in RPBE. RPBE has no dispersion term, so can put a state that dispersion binds, as it does a large adsorbed molecule, far too high. The methods' agreement is therefore also counted without it."], "members": [{"member": "AlN, at two neighbouring top atoms (Al–NH₂ and Al–H), with one top atom in four uncovered", "note": "Its own record lists a doubt.", "r²SCAN+rVV10": 1.38, "HSE06-D3(BJ)": 1.48, "rev-vdW-DF2": 1.35, "RPBE": 1.35, "ωB97M-V": 1.59}, {"member": "GaN, at two neighbouring top atoms (Ga–NH₂ and Ga–H), with one top atom in four uncovered", "note": "Its own record lists a doubt.", "r²SCAN+rVV10": 1.93, "HSE06-D3(BJ)": 2.01, "rev-vdW-DF2": 1.84, "RPBE": 1.83, "ωB97M-V": 2.08}, {"member": "InN, at two neighbouring top atoms (In–NH₂ and In–H), with one top atom in four uncovered", "note": "Its own record lists a doubt.", "r²SCAN+rVV10": 1.78, "HSE06-D3(BJ)": 1.91, "rev-vdW-DF2": 1.68, "RPBE": 1.69}], "agreement": {"margin": 0.03, "all methods but RPBE": {"on_each_member's_sign": {"agree": 3, "disagree": 0}, "on_each_pair's_order": {"agree": 3, "disagree": 0}}, "all methods": {"on_each_member's_sign": {"agree": 3, "disagree": 0}, "on_each_pair's_order": {"agree": 3, "disagree": 0}}, "HSE06-D3(BJ) against r²SCAN+rVV10": {"on_each_member's_sign": {"agree": 3, "disagree": 0}, "on_each_pair's_order": {"agree": 3, "disagree": 0}, "mean_difference": 0.103, "mean_absolute_difference_as_percent_of_the_mean_size": 6.1, "mean_absolute_difference_in_changes_between_members_as_percent_of_their_mean_size": 9.1}, "rev-vdW-DF2 against r²SCAN+rVV10": {"on_each_member's_sign": {"agree": 3, "disagree": 0}, "on_each_pair's_order": {"agree": 3, "disagree": 0}, "mean_difference": -0.0733, "mean_absolute_difference_as_percent_of_the_mean_size": 4.3, "mean_absolute_difference_in_changes_between_members_as_percent_of_their_mean_size": 12.7}, "ωB97M-V against r²SCAN+rVV10": {"on_each_member's_sign": {"agree": 2, "disagree": 0}, "on_each_pair's_order": {"agree": 1, "disagree": 0}, "mean_difference": 0.18, "mean_absolute_difference_as_percent_of_the_mean_size": 10.9, "mean_absolute_difference_in_changes_between_members_as_percent_of_their_mean_size": 10.9}, "RPBE against r²SCAN+rVV10": {"on_each_member's_sign": {"agree": 3, "disagree": 0}, "on_each_pair's_order": {"agree": 3, "disagree": 0}, "mean_difference": -0.0733, "mean_absolute_difference_as_percent_of_the_mean_size": 4.3, "mean_absolute_difference_in_changes_between_members_as_percent_of_their_mean_size": 12.7}}}, {"quantity": "the reaction energy, in eV", "methods_and_checks": ["Plane-wave PAW DFT on slabs in the DFT code, with no zero-point terms. A learned potential proposed the structures, r²SCAN+rVV10 converged them, and any other method is a single point on those. This sort of step hasn't been checked against measurements. Where 17 of our saddles' energies from the gas were set against experiments, mostly for small molecules on silicon and metals, r²SCAN+rVV10 was off by 0.38 eV on average (70% of their mean size), and too low in 16. On the same structures the error was 0.30 eV (55%) in rev-vdW-DF2, 0.28 eV (51%) in RPBE. RPBE has no dispersion term, so can put a state that dispersion binds, as it does a large adsorbed molecule, far too high. The methods' agreement is therefore also counted without it."], "members": [{"member": "AlN, at two neighbouring top atoms (Al–NH₂ and Al–H), with one top atom in four uncovered", "note": "Its own record lists a doubt.", "r²SCAN+rVV10": 0.93, "HSE06-D3(BJ)": 1.05, "rev-vdW-DF2": 0.82, "RPBE": 0.62, "ωB97M-V": 1.01}, {"member": "GaN, at two neighbouring top atoms (Ga–NH₂ and Ga–H), with one top atom in four uncovered", "note": "Its own record lists a doubt.", "r²SCAN+rVV10": 1.46, "HSE06-D3(BJ)": 1.56, "rev-vdW-DF2": 1.27, "RPBE": 1.06, "ωB97M-V": 1.58}, {"member": "InN, at two neighbouring top atoms (In–NH₂ and In–H), with one top atom in four uncovered", "note": "Its own record lists a doubt.", "r²SCAN+rVV10": 1.24, "HSE06-D3(BJ)": 1.4, "rev-vdW-DF2": 1.08, "RPBE": 0.92}], "agreement": {"margin": 0.03, "all methods but RPBE": {"on_each_member's_sign": {"agree": 3, "disagree": 0}, "on_each_pair's_order": {"agree": 3, "disagree": 0}}, "all methods": {"on_each_member's_sign": {"agree": 3, "disagree": 0}, "on_each_pair's_order": {"agree": 3, "disagree": 0}}, "HSE06-D3(BJ) against r²SCAN+rVV10": {"on_each_member's_sign": {"agree": 3, "disagree": 0}, "on_each_pair's_order": {"agree": 3, "disagree": 0}, "mean_difference": 0.127, "mean_absolute_difference_as_percent_of_the_mean_size": 10.5, "mean_absolute_difference_in_changes_between_members_as_percent_of_their_mean_size": 11.3}, "rev-vdW-DF2 against r²SCAN+rVV10": {"on_each_member's_sign": {"agree": 3, "disagree": 0}, "on_each_pair's_order": {"agree": 3, "disagree": 0}, "mean_difference": -0.153, "mean_absolute_difference_as_percent_of_the_mean_size": 12.7, "mean_absolute_difference_in_changes_between_members_as_percent_of_their_mean_size": 15.1}, "ωB97M-V against r²SCAN+rVV10": {"on_each_member's_sign": {"agree": 2, "disagree": 0}, "on_each_pair's_order": {"agree": 1, "disagree": 0}, "mean_difference": 0.1, "mean_absolute_difference_as_percent_of_the_mean_size": 8.4, "mean_absolute_difference_in_changes_between_members_as_percent_of_their_mean_size": 7.5}, "RPBE against r²SCAN+rVV10": {"on_each_member's_sign": {"agree": 3, "disagree": 0}, "on_each_pair's_order": {"agree": 3, "disagree": 0}, "mean_difference": -0.343, "mean_absolute_difference_as_percent_of_the_mean_size": 28.4, "mean_absolute_difference_in_changes_between_members_as_percent_of_their_mean_size": 17.0}}}]}